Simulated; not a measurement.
{"formula": "V4O5F7", "space_group": "P1", "property": "band gap", "method": {"name": "HSE06, without phonons or spin–orbit coupling", "program": "dft", "known_error": "In our tests on seven magnetic oxides of Ti or V, HSE06's gap was 0.9 to 2.2 eV wider than the measured one."}, "notes": ["Whether the gap is direct is judged in the zone of the magnetic cell, which is twice as large as the crystal's primitive cell and folds its bands.", "Excitations within a partly filled d shell can absorb light far below this gap.", "The remaining notes are on the crystal's structure and ground state.", "r²SCAN+U can choose the wrong magnetic order, or give one to a crystal that really has none.", "A U can give moments to a compound with one d electron that really has none, as it does the metal SrVO₃, and VO₂, whose ions really pair."], "caution": "The crystal's structure or ground state is in some doubt; see the notes after the results.", "structure": {"cell": {"a": 5.074, "b": 5.25, "c": 7.391, "alpha": 92.66, "beta": 89.9, "gamma": 90.77}, "sites": [["V", "1a", 0, 0, 0], ["V", "1a", 0.0219, 0.9692, 0.4971], ["V", "1a", 0.4785, 0.4702, 0.9218], ["V", "1a", 0.5227, 0.4709, 0.4191], ["O", "1a", 0.0878, 0.9631, 0.7088], ["O", "1a", 0.1995, 0.2571, 0.0028], ["O", "1a", 0.4209, 0.4659, 0.7077], ["O", "1a", 0.5906, 0.4742, 0.2068], ["O", "1a", 0.9189, 0.9763, 0.2095], ["F", "1a", 0.1939, 0.6579, 0.4117], ["F", "1a", 0.2904, 0.7705, 0.0051], ["F", "1a", 0.3239, 0.1543, 0.4112], ["F", "1a", 0.6905, 0.7844, 0.5041], ["F", "1a", 0.7003, 0.1644, 0.9136], ["F", "1a", 0.7983, 0.6826, 0.9183], ["F", "1a", 0.8222, 0.2843, 0.504]], "relaxed_in": "r²SCAN+U (U = 1 eV on V)", "starting_structure": "a calculated one from the Materials Project"}, "values": {"band_gap_eV": 3.05, "gap_type": "direct", "least_direct_gap_eV": 3.05, "sizes_of_the_largest_moments_within_atomic_spheres_μB": {"V": 0.74, "O": 0.12}}, "ground_state": {"method": "r²SCAN+U", "program": "dft", "energy_above_hull_meV_per_atom": 25, "band_gap_eV": 1.42, "magnetic_order": "antiferromagnetic", "kind_of_order_is_decided_in_this_method": false}, "notes_on_the_results": {"notes": ["The remaining notes are on the crystal's structure and ground state.", "Another structure of this formula, one from the Materials Project in space group P1 too but with its atoms arranged differently, lies 20 meV per atom below the crystal.", "The magnetic order is undecided, since the lowest states are too close to rank with confidence."]}, "run_times": {"this_property": ["HSE06 single point (32 atoms, 16 k-points, spin-polarised): 75 s on 16 vCPUs (AMD EPYC)."]}}